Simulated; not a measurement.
{"title": "Electromigration barriers: the Al vacancy on Mo3Al(100)", "crystal": {"formula": "Mo3Al", "structure": "A15", "space group": "Pm-3n (223)", "r²SCAN conventional cell's edges in Å, and its angles": [4.946, 4.946, 4.946, 90.0, 90.0, 90.0]}, "face": "An ideal cut, bare and relaxed, with no search for a reconstruction or segregation. It has Al and Mo outermost. Of this plane's 2 ideal cuts it's the lowest in r²SCAN, at the exact composition. Of the 5 densest lattice planes that were compared, this has the lowest r²SCAN surface energy, as the mean of a cut's two sides. Those cuts are all between whole layers. A face with only part of its top layer wasn't among them, and can be lower.", "method": "Plane-wave PAW DFT, in a periodic slab of 64 atoms, 8.7 Å thick, with its lowest layers held, about 15 Å of vacuum and a dipole correction, at the perfect crystal's lattice at 0 K, with no spin–orbit coupling or zero-point energy. The learned potential PET-MAD proposed the starting structures, and gives none of the values. Structures and vibrations are r²SCAN's, without spin, with 0.25 eV of Gaussian smearing and k-points about 0.22 Å⁻¹ apart. Energies are single points on an interpolated mesh that is twice as fine, extrapolated from 0.15 eV of smearing to none, each with a search for lower electronic and magnetic states at 0.32 Å⁻¹. PBEsol and RPBE take those structures, scaled to their own volumes of the crystal. The smooth cutoff's middle is 450 eV in r²SCAN and 360 eV in the others.", "lab_check": "This method missed its lab check. The main method differed from 11 measured barriers of a metal's own adatom, on faces of Al, Cu, Ir, Rh and W, by 22% on average (9 too high), and gave no value for 1 more. Our limit for passing is 20%. Vacancies, formation energies and compounds' faces are unchecked.", "our_tests": "In r²SCAN, on pure metals, larger slabs moved 47 defects' easiest barriers on average by 5% of their mean size (0.29 eV at most, and 8 by over 10%), their formation energies by 10% (0.22 eV, and 22), and 39 activation energies by 4% (0.28 eV, and 7). Denser k-points moved barriers and activation energies by under 1% on average, and δD's prefactor by up to twofold. Compounds' faces weren't tested so. A search can miss a lower form or route. ", "about": "As this defect travels it carries 1 Al atom the other way. A migration barrier is the highest saddle of the lowest route found on which the defect advances without end, over the lowest form that has the same atoms, which needn't lie on that route. How much it carries depends on its number too, so the activation energy adds its formation energy, with atoms taken from or given to the bulk. That is an effective energy at 300 °C, with the chemical potentials that the bulk's single defects set at the exact composition. δD is its number per area in equilibrium, with its vibrations' entropy, times its diffusion coefficient and an atom's volume, on a terrace with no steps or thermal expansion. Neither δD nor the activation energy is given where it forms for under 0.15 eV in this slab, since a face with so cheap a defect wouldn't stay as it was cut. Rates are from classical harmonic transition-state theory, with the forms in equilibrium with each other, and are poor for barriers under about 0.15 eV. All methods use r²SCAN's vibrations of all the free atoms, in which any mode under 0.7 THz counts as that, but for a saddle's unstable one. Diffusion is that of a walk on the listed hops. A hop with no prefactor of its own takes that of r²SCAN's limiting one, and a form with no vibrations of its own takes the entropy of r²SCAN's lowest. The walk's count of parallel paths can be threefold off. The temperatures stand for a working chip, an accelerated test and the hottest step in making its wiring, at zero pressure. The current's force isn't calculated here. Lengths are in Å, volumes in Å³, charges in e and moments in μB. Bader charges are rough, and are left out where the program found their basins unstable.", "search": {"about": "The potential tried hops of near atoms of either element into an empty site, and of two in a chain where one alone fell back. The defect had to stay within about 5 Å across, with at most three further misplaced atoms or empty sites, and no deeper than 1.6 Å. It sought no saddle over 7 eV. r²SCAN screened the likely hops by single points, and refined the lowest routes by climbing-image elastic bands.", "on the potential": {"forms": 5, "elastic bands": 32}, "in r²SCAN": {"single points": 6, "relaxations": 3, "elastic bands": 2}}, "supercell": [[9.8923, 0.0, 0.0], [0.0, 9.8923, 0.0], [0.0, 0.0, 24.0]], "top layers of the clean face, in r²SCAN": {"Al": {"mean Bader charge": 0.7}, "Mo": {"mean Bader charge": -0.43}}, "forms, with energies over each method's lowest": [{"form": 1, "energy, eV": {"r²SCAN": 0.0, "PBEsol": 0.0, "RPBE": 0.0}, "in r²SCAN": {"parts": [{"part": "Al vacancy", "site's depth under the top": 0.0, "neighbours": {"Mo": "4 at 2.73, 4 at 2.84"}, "neighbours in the perfect cell": {"Mo": "2 at 2.75, 4 at 2.76, 2 at 2.83"}, "neighbours' mean Bader charges": {"Mo": -0.36}}], "structure": {"elements, in order": "Al4Mo16Al11Mo32", "positions": [[2.4731, 2.4731, 7.7365], [2.4731, 7.4192, 7.7365], [7.4192, 2.4731, 7.7365], [7.4192, 7.4192, 7.7365], [0.0, 2.4731, 6.5], [3.7096, 0.0, 7.7365], [1.2365, 0.0, 7.7365], [0.0, 2.4731, 8.9731], [0.0, 7.4192, 6.5], [3.7096, 4.9462, 7.7365], [1.2365, 4.9462, 7.7365], [0.0, 7.4192, 8.9731], [4.9461, 2.4731, 6.5], [8.6558, 0.0, 7.7365], [6.1827, 0.0, 7.7365], [4.9461, 2.4731, 8.9731], [4.9461, 7.4192, 6.5], [8.6558, 4.9462, 7.7365], [6.1827, 4.9462, 7.7365], [4.9461, 7.4192, 8.9731], [-0.0001, -0.0002, 10.2358], [2.481, 2.4747, 12.6053], [-0.0002, 4.9463, 10.1797], [2.4811, 7.4173, 12.6055], [0.0, 4.9408, 15.1943], [4.9461, 0.0001, 10.1877], [7.4111, 2.4745, 12.6061], [4.9457, 0.0096, 15.2297], [4.946, 4.9463, 10.1789], [7.4109, 7.4172, 12.605], [4.9461, 4.9512, 15.175], [2.47, 1.2297, 10.1729], [2.4728, 3.7138, 10.1715], [-0.0002, 2.4884, 11.4835], [3.723, -0.0002, 12.6562], [1.2112, -0.0004, 12.7466], [0.0003, 2.4114, 13.9385], [2.5288, 1.2608, 14.9375], [2.4737, 3.7248, 14.9425], [2.4724, 6.1784, 10.1718], [2.4703, 8.6629, 10.1733], [0.0, 7.4035, 11.4843], [3.7187, 4.9463, 12.6421], [1.2243, 4.9462, 12.6543], [-0.0004, 7.4717, 13.9401], [2.469, 6.1651, 14.9425], [2.5408, 8.6307, 14.9371], [7.4222, 1.2296, 10.1733], [7.4192, 3.7138, 10.1719], [4.9462, 2.4748, 11.4797], [8.6809, -0.0007, 12.7465], [6.1689, 0.0, 12.6563], [4.9457, 2.4447, 14.0038], [7.3635, 1.2606, 14.9382], [7.4178, 3.7248, 14.9429], [7.4196, 6.1783, 10.1715], [7.4218, 8.6628, 10.173], [4.9459, 7.4185, 11.4795], [8.6675, 4.9462, 12.6544], [6.1731, 4.9465, 12.642], [4.9463, 7.4607, 14.0062], [7.4242, 6.1648, 14.9421], [7.3496, 8.6313, 14.9365]]}}}], "hops, with energies likewise": [{"hop": 1, "from form": 1, "to form": 1, "moves": ["Al goes 4.95 Å, from Al's site to Al's site"], "saddle, eV": {"r²SCAN": 2.23, "RPBE": 2.08}, "r²SCAN Vineyard prefactor from form 1, THz": 860.0}, {"hop": 2, "from form": 1, "to form": 1, "moves": ["Al goes 4.95 Å, from Al's site to Al's site"], "saddle, eV": {"r²SCAN": 3.61, "PBEsol": 3.65, "RPBE": 3.33}, "r²SCAN Vineyard prefactor from form 1, THz": 290.0}], "directions": {"along [001]": {"the hops in one period of r²SCAN's route, each in some orientation and sense": [1], "limiting hop": {"r²SCAN": 1, "PBEsol": 1, "RPBE": 1}, "migration barrier, eV": {"r²SCAN": 2.23, "RPBE": 2.08}, "activation energy, with its formation, eV": {"r²SCAN": 4.55, "PBEsol": 4.59, "RPBE": 4.25, "spread": "0.34 eV, or 8% of their mean size"}, "rates": {"r²SCAN unstable mode, i THz": 1.5, "r²SCAN Vineyard prefactor from form 1, in the fixed cell, THz": 860.0, "modes too soft to be harmonic, which count as 0.7 THz, with a slightly unstable one negative": [0.6], "log10 of the passages over one such saddle each way, per second, over the number of defects in the lowest form": {"100 °C": {"r²SCAN": -15.1, "PBEsol": -14.4, "RPBE": -13.1, "spread": 2.0}, "300 °C": {"r²SCAN": -4.6, "PBEsol": -4.1, "RPBE": -3.3, "spread": 1.3}, "400 °C": {"r²SCAN": -1.7, "PBEsol": -1.3, "RPBE": -0.6, "spread": 1.1}}}, "log10 of the defect's own diffusion coefficient at 300 °C, in cm²/s": {"r²SCAN": -19.2, "PBEsol": -18.8, "RPBE": -17.9}, "log10 of δD, in cm³/s": {"100 °C": {"r²SCAN": -68.4, "PBEsol": -68.9, "RPBE": -64.3, "spread": 4.6}, "300 °C": {"r²SCAN": -46.9, "PBEsol": -47.3, "RPBE": -44.3, "spread": 3.0}, "400 °C": {"r²SCAN": -41.0, "PBEsol": -41.3, "RPBE": -38.7, "spread": 2.6}}, "limiting saddle, in r²SCAN": {"moving atoms": [{"element": "Al", "off the straight line": 1.11, "neighbours": {"Mo": "1 at 2.49, 4 at 3.03"}, "Bader charge": 0.25}], "structure": {"elements, in order": "Al4Mo16Al11Mo32", "positions": [[2.4731, 2.4731, 7.7365], [2.4731, 7.4192, 7.7365], [7.4192, 2.4731, 7.7365], [7.4192, 7.4192, 7.7365], [0.0, 2.4731, 6.5], [3.7096, 0.0, 7.7365], [1.2365, 0.0, 7.7365], [0.0, 2.4731, 8.9731], [0.0, 7.4192, 6.5], [3.7096, 4.9462, 7.7365], [1.2365, 4.9462, 7.7365], [0.0, 7.4192, 8.9731], [4.9461, 2.4731, 6.5], [8.6558, 0.0, 7.7365], [6.1827, 0.0, 7.7365], [4.9461, 2.4731, 8.9731], [4.9461, 7.4192, 6.5], [8.6558, 4.9462, 7.7365], [6.1827, 4.9462, 7.7365], [4.9461, 7.4192, 8.9731], [0.0, -0.0028, 10.2145], [2.4979, 2.4717, 12.622], [0.0, 4.949, 10.2152], [2.4865, 7.417, 12.6139], [-0.0016, 2.5206, 16.3024], [4.946, 0.0013, 10.1857], [7.3946, 2.4727, 12.622], [4.9467, 0.0548, 15.2035], [4.9462, 4.9445, 10.1838], [7.406, 7.4177, 12.6142], [4.9466, 4.9369, 15.1999], [2.4755, 1.231, 10.1746], [2.4754, 3.7148, 10.1754], [0.0001, 2.4725, 11.44], [3.7213, -0.0106, 12.6548], [1.2163, -0.0084, 12.7152], [0.0001, 2.4719, 13.8082], [2.3985, 1.2159, 14.9745], [2.4369, 3.7206, 14.9704], [2.4745, 6.1774, 10.1749], [2.4751, 8.6608, 10.1757], [-0.0001, 7.419, 11.4754], [3.7226, 4.957, 12.6506], [1.2165, 4.9553, 12.7162], [0.0002, 7.4316, 13.8897], [2.4993, 6.1366, 14.9388], [2.536, 8.6802, 14.9331], [7.4168, 1.2311, 10.1747], [7.4169, 3.7149, 10.1752], [4.9462, 2.4741, 11.4933], [8.6764, -0.0083, 12.7152], [6.1713, -0.0104, 12.6546], [4.9461, 2.4885, 14.014], [7.4934, 1.2163, 14.974], [7.4566, 3.721, 14.9712], [7.4177, 6.1775, 10.1751], [7.4172, 8.661, 10.1756], [4.9463, 7.4204, 11.4878], [8.676, 4.9555, 12.7162], [6.1701, 4.9575, 12.6505], [4.9468, 7.4382, 14.0249], [7.3928, 6.1366, 14.9385], [7.3591, 8.6813, 14.9342]]}}}, "across [001]": {"the hops in one period of r²SCAN's route, each in some orientation and sense": [2], "limiting hop": {"r²SCAN": 2, "PBEsol": 2, "RPBE": 2}, "migration barrier, eV": {"r²SCAN": 3.61, "PBEsol": 3.65, "RPBE": 3.33, "spread": "0.32 eV, or 9% of their mean size"}, "activation energy, with its formation, eV": {"r²SCAN": 5.94, "PBEsol": 6.07, "RPBE": 5.5, "spread": "0.57 eV, or 10% of their mean size"}, "rates": {"r²SCAN unstable mode, i THz": 1.5, "r²SCAN Vineyard prefactor from form 1, in the fixed cell, THz": 290.0, "log10 of the passages over one such saddle each way, per second, over the number of defects in the lowest form": {"100 °C": {"r²SCAN": -34.3, "PBEsol": -34.8, "RPBE": -30.5, "spread": 4.3}, "300 °C": {"r²SCAN": -17.3, "PBEsol": -17.6, "RPBE": -14.8, "spread": 2.8}, "400 °C": {"r²SCAN": -12.6, "PBEsol": -12.8, "RPBE": -10.5, "spread": 2.3}}}, "log10 of the defect's own diffusion coefficient at 300 °C, in cm²/s": {"r²SCAN": -31.9, "PBEsol": -32.2, "RPBE": -29.4}, "log10 of δD, in cm³/s": {"100 °C": {"r²SCAN": -87.6, "PBEsol": -89.3, "RPBE": -81.7, "spread": 7.6}, "300 °C": {"r²SCAN": -59.6, "PBEsol": -60.7, "RPBE": -55.8, "spread": 4.9}, "400 °C": {"r²SCAN": -51.8, "PBEsol": -52.8, "RPBE": -48.6, "spread": 4.2}}, "limiting saddle, in r²SCAN": {"moving atoms": [{"element": "Al", "off the straight line": 2.06, "neighbours": {"Mo": "2 at 2.67"}, "Bader charge": 0.38, "moment": 0.32}], "structure": {"elements, in order": "Al4Mo16Al11Mo32", "positions": [[2.4731, 2.4731, 7.7365], [2.4731, 7.4192, 7.7365], [7.4192, 2.4731, 7.7365], [7.4192, 7.4192, 7.7365], [0.0, 2.4731, 6.5], [3.7096, 0.0, 7.7365], [1.2365, 0.0, 7.7365], [0.0, 2.4731, 8.9731], [0.0, 7.4192, 6.5], [3.7096, 4.9462, 7.7365], [1.2365, 4.9462, 7.7365], [0.0, 7.4192, 8.9731], [4.9461, 2.4731, 6.5], [8.6558, 0.0, 7.7365], [6.1827, 0.0, 7.7365], [4.9461, 2.4731, 8.9731], [4.9461, 7.4192, 6.5], [8.6558, 4.9462, 7.7365], [6.1827, 4.9462, 7.7365], [4.9461, 7.4192, 8.9731], [0.0042, -0.0017, 10.2112], [2.4703, 2.4745, 12.5911], [-0.0014, 4.9412, 10.1795], [2.4759, 7.4177, 12.5911], [0.0015, 4.9381, 15.1709], [4.942, 0.0017, 10.2111], [7.4233, 2.4865, 12.6103], [7.4182, 0.0008, 17.2885], [4.9476, 4.9511, 10.1795], [7.4152, 7.4057, 12.6103], [4.9448, 4.9541, 15.1708], [2.4697, 1.2306, 10.1706], [2.4743, 3.7152, 10.1696], [-0.0058, 2.472, 11.4995], [3.7295, 0.0061, 12.7131], [1.2167, -0.0062, 12.7132], [0.0162, 2.3502, 13.9843], [2.6242, 1.2965, 14.9239], [2.4602, 3.721, 14.923], [2.4719, 6.177, 10.1696], [2.4765, 8.6617, 10.1706], [-0.0048, 7.4065, 11.4748], [3.7211, 4.9572, 12.6491], [1.2252, 4.935, 12.6491], [0.0177, 7.4957, 13.9559], [2.486, 6.1711, 14.923], [2.3228, 8.5954, 14.924], [7.4205, 1.2308, 10.1669], [7.4174, 3.7124, 10.1765], [4.951, 2.4856, 11.4748], [8.6853, -0.0082, 12.6654], [6.1533, 0.008, 12.6651], [4.9285, 2.3964, 13.9559], [7.2698, 1.2033, 14.9074], [7.4241, 3.7323, 14.9783], [7.4211, 6.1799, 10.1765], [7.418, 8.6615, 10.1669], [4.952, 7.4203, 11.4995], [8.6669, 4.9351, 12.657], [6.1717, 4.9571, 12.657], [4.9303, 7.5424, 13.9844], [7.4147, 6.1597, 14.9784], [7.5682, 8.6885, 14.9076]]}}}}, "for reference, copper's vacancy on (111), calculated alike": {"migration barrier, eV": {"r²SCAN": 0.74, "PBEsol": 0.75, "RPBE": 0.63}, "activation energy, with its formation, eV": {"r²SCAN": 1.61, "PBEsol": 1.68, "RPBE": 1.35}}, "doubts": ["Some of these results are doubtful; see the notes after them."], "notes_on_the_results": {"doubts": ["Some of its structures, but not all, have moments on the slab's held underside, and their magnetism lowers them by up to 0.05 eV in r²SCAN. So that much of its energies' differences may not be the defect's own.", "The search found other magnetic states, lower by up to 0.05 eV in r²SCAN. Their energies are used, but their structures weren't relaxed again. r²SCAN tends to overstate metals' magnetism.", "In r²SCAN the Al adatom on (100) forms for under 0.15 eV, so in equilibrium this face wouldn't stay as it was cut."]}, "run_times": ["r²SCAN relaxation of the crystal, and its stresses in each functional, in the DFT code (8 atoms): 27 s on 16 vCPUs (AMD EPYC).", "r²SCAN relaxation of the clean face in the DFT code (16 atoms): 18 s on 16 vCPUs (AMD EPYC).", "r²SCAN relaxation (64 atoms): 34 s on 16 vCPUs (AMD EPYC).", "r²SCAN single point, with a search for lower electronic states, in the DFT code (64 atoms): 1,529 s on 16 vCPUs (AMD EPYC).", "PBEsol single point, with a search for lower electronic states, in the DFT code (64 atoms): 137 s on 16 vCPUs (AMD EPYC).", "RPBE single point, with a search for lower electronic states, in the DFT code (64 atoms): 101 s on 16 vCPUs (AMD EPYC).", "r²SCAN vibrations in the DFT code, 4 runs (63 to 64 atoms): 31 to 143 s each on one H200.", "search for forms and paths on a learned potential (63 atoms): 451 s on 16 vCPUs (Intel Xeon).", "r²SCAN single points on proposed structures in the DFT code (63 atoms): 196 s on 16 vCPUs (AMD EPYC).", "r²SCAN relaxation, 3 runs (63 atoms): 10 to 14 s each on one H200.", "r²SCAN climbing-image elastic band in the DFT code, 2 runs (63 atoms): 50 to 54 s each on one H200.", "r²SCAN single point, with a search for lower electronic states, in the DFT code, 3 runs (63 atoms): 46 to 60 s each on one H200.", "PBEsol single point, with a search for lower electronic states, in the DFT code, 2 runs (63 atoms): 17 to 21 s each on one H200.", "RPBE single point, with a search for lower electronic states, in the DFT code, 3 runs (63 atoms): 16 to 20 s each on one H200.", "PBEsol single point, with a search for lower electronic states, in the DFT code (63 atoms): 18 s on one H100."]}